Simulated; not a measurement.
{"formula": "GdNi4P2", "space_group": "P4_2/mnm", "property": "surface energy and work function", "of": {"face": "(1 1 0)", "terminations": ["Gd2P2, with 2 Ni at 1.27 Å beneath it as cut", "2 Ni, with 2 Ni at 0.85 Å and P at 0.95 Å beneath it as cut"]}, "method": {"name": "r²SCAN on a slab", "program": "dft", "known_error": "In our r²SCAN tests on four faces of Fe and Ni, work functions were 0.25 to 1.0 eV too low, and Fe's mean surface energy matched measurement; other magnets' are untested."}, "notes": ["The slab was started in the crystal's magnetic order, and no other was tried at the face.", "The surface stress is rough: in our test on one face of a metal, it went from 0.8 to 1.9 N/m with the mesh and the thickness.", "The moments are sizes, for each element's outermost atoms, however deep those lie. Each is within a sphere whose radius is about 0.4 of its atom's shortest bond, so a change in that bond at the face changes the value by that alone.", "The cut breaks 33.4 Gd–Ni (3.05 to 3.16 Å), 16.7 Ni–P (2.30 to 2.32 Å), 8.4 Gd–P (2.80 to 2.85 Å) and 5.6 Ni–Ni (2.54 Å) bonds per nm², for the two new faces together.", "The slab's two sides differ, so its energy and stress are their means, and any pair of numbers is in the order of the terminations.", "The slab is bare and stoichiometric. A learned potential (PET-OMat, with Tb for Gd) chose its cut and starting positions, from which r²SCAN relaxed it, with its middle held. A reconstruction may have been missed, and no other thickness was tried.", "The remaining notes are on the crystal's structure and ground state.", "r²SCAN can choose the wrong magnetic order in a metal."], "values": {"mean_surface_energy_J_per_m2": 1.79, "work_function_eV": [2.84, 4.51], "mean_tensile_surface_stress_averaged_over_directions_N_per_m": 1.6, "outer_atoms_move_out_from_slab_middle_A": [{"Gd": -0.03, "P": -0.09}, {"Ni": -0.28}], "moment_within_spheres_of_topmost_atoms_μB": [{"Gd": 7.06}, {"Gd": 7.01}], "their_moment_within_spheres_in_the_crystal_μB": [{"Gd": 7.01}, {"Gd": 7.01}]}, "structure": {"cell": {"a": 7.098, "c": 3.575}, "sites": [["Gd", "2a", 0, 0, 0], ["Ni", "8i", 0.162, 0.5847, 0], ["P", "4f", 0.2791, 0.2791, 0]], "relaxed_in": "r²SCAN", "starting_structure": "a calculated one from the Open Quantum Materials Database", "slab": {"atoms": 42, "thickness_A": 15.1, "surface_cell": {"a": 3.57, "b": 10.04, "gamma": 90.0}}}, "ground_state": {"method": "r²SCAN", "program": "dft", "energy_above_hull_meV_per_atom": 17, "magnetic_order": "antiferromagnetic"}, "run_times": {"this_property": ["The learned potential PET-OMat, first guess at the structure, which DFT may not use (14 atoms): 8 s on 4 vCPUs (AMD EPYC).", "The learned potential PET-OMat, screening and relaxations of candidate slabs, 3 runs (at most 96 atoms): from 53 s (1 face) to 3.8 min (11 faces) on 16 vCPUs, summing to 6.1 min.", "r²SCAN relaxation in a fixed cell, 4 runs (spin-polarised, cell with vacuum, 5 steps): from 2.3 min (28 atoms, 66 k-points) to 4.7 min (70 atoms, 20 k-points) on 16 vCPUs, summing to 13 min.", "r²SCAN single point, 8 runs (spin-polarised): from 68 s (14 atoms, 1,248 k-points) to 5.3 min (70 atoms, 42 k-points, cell with vacuum) on 16 vCPUs (AMD EPYC), summing to 20 min.", "Together these used 11 vCPU-hours.", "These runs were for 4 cuts of its faces together."]}}